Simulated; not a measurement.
{"formula": "SrNiCuSi2", "space_group": "I-4m2", "property": "relaxed structure and formation energy", "method": {"name": "r²SCAN", "program": "dft", "known_error": "On alloys and other crystals with few anions or none in our tests, it missed measured formation enthalpies by 0.05 eV per atom and volumes by 1.5% on average. Its competing phases and elements may have used any of our builds. Put on one zero, their energies agreed within 0.13 meV per atom in nine of ten, but about one magnetic run in fifty ended in another state."}, "notes": ["A learned potential took the relaxation's first steps, and DFT finished it. No distortion of lower symmetry was looked for, except any that an order of spins or orbitals brings, so the crystal may be unstable against one.", "The hull is built from a list of measured and predicted phases of these elements, in the same method. Most of those were relaxed by a learned potential and then loosely by DFT, which in a few left the potential's cell as it was.", "In our tests the cohesive energies of 22 transition metals missed by 0.4 eV per atom on average, and a compound carries its elements' errors in proportion.", "The states at the Fermi level are averaged over about 0.1 eV.", "The formation energy is relative to fcc Sr (ferromagnetic in r²SCAN, unlike the real metal; the moments lower that metal by about 8 meV per Sr atom), ferromagnetic fcc Ni, fcc Cu and diamond Si.", "Our list of phases has no other structure of this formula, so none was compared."], "structure": {"cell": {"a": 4.13, "c": 9.855}, "sites": [["Sr", "2a", 0, 0, 0], ["Ni", "2c", 0, 0.5, 0.25], ["Cu", "2d", 0, 0.5, 0.75], ["Si", "4e", 0, 0, 0.3676]], "relaxed_in": "r²SCAN", "before_relaxation": {"source": "a calculated one from the Alexandria database", "space_group": "I-4m2", "cell": {"a": 4.162, "c": 9.855}, "sites": [["Sr", "2a", 0, 0, 0], ["Ni", "2c", 0, 0.5, 0.25], ["Cu", "2d", 0, 0.5, 0.75], ["Si", "4e", 0, 0, 0.3698]]}}, "values": {"formation_energy_eV_per_atom": -0.444, "energy_above_hull_meV_per_atom": 57, "cohesive_energy_eV_per_atom": 4.38, "band_gap_eV": 0.0, "states_at_fermi_level_per_eV_per_atom": 0.52, "unenhanced_sommerfeld_coefficient_mJ_per_K2_per_mol_of_atoms": 1.23, "density_g_per_cm3": 5.26, "volume_Å3_per_atom": 16.81, "magnetic_order": "none", "dimensions_of_bonding": 3, "is_polar": false, "nearest_neighbours_Å": {"Cu–Si": 2.37, "Ni–Si": 2.37, "Sr–Si": 3.2}, "neighbours": {"Sr": "8 Si at 3.20 Å, 4 Ni at 3.21 Å and 4 Cu at 3.21 Å [2 more Si at 3.62 Å]", "Ni": "4 Si at 2.37 Å, 4 Cu at 2.92 Å and 4 Sr at 3.21 Å", "Cu": "4 Si at 2.37 Å, 4 Ni at 2.92 Å and 4 Sr at 3.21 Å", "Si": "2 Ni at 2.37 Å, 2 Cu at 2.37 Å, 1 Si at 2.61 Å and 4 Sr at 3.20 Å [1 more Sr at 3.62 Å]"}, "lowest_mixture_of_other_formulas": [{"formula": "Sr2CuSi3", "space_group": "Fmmm", "share_of_atoms": 0.442, "formation_energy_eV_per_atom": -0.549, "structure_is_from": "OQMD"}, {"formula": "SrNi5Si3", "space_group": "Cmcm", "share_of_atoms": 0.347, "formation_energy_eV_per_atom": -0.587, "structure_is_from": "Alexandria"}, {"formula": "SrCu9Si4", "space_group": "I4/mcm", "share_of_atoms": 0.197, "formation_energy_eV_per_atom": -0.243, "structure_is_from": "the Materials Project"}, {"formula": "NiSi", "space_group": "Pnma", "share_of_atoms": 0.014, "formation_energy_eV_per_atom": -0.475, "structure_is_from": "the Materials Project"}], "energy_above_that_mixture_meV_per_atom": 57}, "notes_on_the_results": {"notes": ["No lower state came from starting with parallel or opposed spins."]}, "run_times": {"relaxation_and_ground_state": ["The learned potential PET-OMat, first guess at the structure, which DFT may not use (5 atoms): 9 s on 4 vCPUs (Intel Xeon).", "r²SCAN single point, 11 runs: from 6 s (5 atoms, 400 k-points, light settings) to 31 s (10 atoms, 216 k-points, spin-polarised, light settings) on 4 vCPUs (AMD EPYC), summing to 2.3 min.", "r²SCAN single point (10 atoms, 256 k-points, spin-polarised, light settings): 7 s on 16 vCPUs (AMD EPYC).", "r²SCAN relaxation, 2 runs (5 atoms): 16 s (512 k-points, 5 steps) and 18 s (1,125 k-points, 4 steps) on 4 vCPUs (AMD EPYC).", "r²SCAN single point with band energies (5 atoms, 512 k-points, bands at 284 k-points): 21 s on 4 vCPUs (AMD EPYC).", "Together these used 15 vCPU-minutes."]}}